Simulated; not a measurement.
{"formula": "Ga2AsP", "space_group": "R3m", "property": "point defect", "of": {"defect": "O on P's site"}, "method": {"name": "DD-RSH-CAM supercell at one k-point, with the atoms held where r²SCAN left them after a search in PBEsol, and corrected for its size", "program": "VASP 6.6.1, with our DFT code for the band gap and the permittivities, and pydefect 0.10.1 for the correction", "known_error": "Seventeen donors' levels were 0.19 eV from measured ones on average, but the six deeper than 0.1 eV were 0.4 off and the worst 1.7."}, "notes": ["Charges from +1 to −1 were calculated, in a supercell of 48 atoms whose images lie 10.4 Å apart. There, at one mean-value k-point, away from Γ, VASP relaxed ten defect structures with PBEsol, and then, with r²SCAN, the best at each charge that the defect held. A relaxation stops, often at its first step in the second functional, once it is predicted to gain under 4 meV more in the first or 8 meV in the second, and that gain is counted. One that runs out of steps may have up to 50 meV left. The size correction (after Kumagai and Oba) uses a static permittivity of 12.3 to 12.4 by axis.", "Only the nearest neighbours are listed, so longer bonds may be left out.", "The remaining notes are on the crystal's structure and ground state.", "The gap in r²SCAN is typically 20 to 30% too narrow, by our tests."], "caution": "The crystal's structure or ground state is in some doubt; see the notes after the results.", "values": {"host_band_gap_eV": 1.92, "stable_charges": [1, -1], "further_charges_may_be_stable": true, "transition_levels": [{"charges": "+1/-1", "above_valence_band_eV": 1.05, "below_conduction_band_eV": 0.87}]}, "structure": {"cell": {"a": 3.93, "c": 19.261}, "sites": [["Ga", "3a", 0, 0, 0], ["Ga", "3a", 0, 0, 0.4952], ["As", "3a", 0, 0, 0.6224], ["P", "3a", 0, 0, 0.1226]], "relaxed_in": "r²SCAN", "starting_structure": "a calculated one from the Materials Project"}, "ground_state": {"method": "r²SCAN", "program": "our DFT code", "energy_above_hull_meV_per_atom": 10, "magnetic_order": "none"}, "notes_on_the_results": {"notes": ["VASP then ran DD-RSH-CAM on three of the defect's structures and on the perfect cell, with the atoms held. Those are the states that were stable in r²SCAN or might become so, and the hybrid hasn't tested any other charge. The valence-band top is the perfect cell's highest level, moved by r²SCAN's step from its k-point to the true top, and the gap of 1.9 eV is DD-RSH-CAM's by our DFT code. DD-RSH-CAM's share of exact exchange falls from 100% at short range to 10% at long range, which is the inverse of the crystal's electronic permittivity, and is half way between at 0.4 Å.", "As the Fermi level rises through the gap, the defect's charge goes from +1 to −1. (+1/−1) lies 1.05 eV above the valence-band top and 0.87 eV below the conduction-band bottom. It takes more than one electron at once, but there the charge 0 lies 0.09 eV higher, so near that a negative U isn't shown.", "Counting from the valence-band top, the study from r²SCAN's energies, in HSE06's gap of 1.9 eV, has (+1/−1) at 0.92 eV. That puts (+1/−1) 0.94 eV below HSE06's conduction-band bottom.", "At a charge of +1, it has 3 Ga at 2.00 to 2.07 Å, where P had 4 Ga at 2.36 to 2.39 Å (of which 1 Ga is now 3.13 Å away), and lies 0.4 Å off the site. At a charge of −1, it has 3 Ga at 1.97 to 2.01 Å, where P had 4 Ga at 2.36 to 2.39 Å (of which 1 Ga is now 3.17 Å away), and lies 0.9 Å off the site, and one Ga atom has moved 1.0 Å towards the defect's site.", "The remaining notes are on the crystal's structure and ground state.", "Another structure of this formula, one from Alexandria in space group I-42d, lies 6 meV per atom below the crystal."]}, "run_times": {"this_property": ["Our DFT code, r²SCAN DFPT permittivity and Born charges with their ground state (4 atoms, 256 k-points, 864-point k-mesh for the density and further k-points of its own for the field's response): 62 s on 4 vCPUs (AMD EPYC).", "Our DFT code, RPA@r²SCAN dielectric matrix at one q-point with its ground state (4 atoms, 4 k-points, 771 empty bands, 150 eV screening cutoff): 8 s on 4 vCPUs (AMD EPYC).", "Our DFT code, DD-RSH-CAM single point (4 atoms, 196 k-points): 28 s on 16 vCPUs (Intel Xeon).", "Our DFT code, DD-RSH-CAM's screened stand-in single point with band energies (4 atoms, 196 k-points, bands at 1 k-point): 35 s on 16 vCPUs (Intel Xeon).", "Our DFT code, r²SCAN single point (4 atoms, 108 k-points): 2 s on 4 vCPUs (AMD EPYC 9R45).", "Our DFT code, HSE06 single point with band energies (4 atoms, 196 k-points, bands at 1 k-point): 16 s on 16 vCPUs (AMD EPYC).", "Our DFT code, r²SCAN single point with band energies (4 atoms, 256 k-points, bands at 4 k-points): 5 s on 4 vCPUs (Intel Xeon 6975P-C).", "Our DFT code, r²SCAN DFPT Γ-point phonons, permittivity and Born charges with their ground state (4 atoms, 256 k-points, 864-point k-mesh for the density and further k-points of its own for the field's response): 1.8 min on 4 vCPUs (AMD EPYC).", "pydefect, finite-size charge corrections, 11 runs: 2 to 3 s each on 4 vCPUs, summing to 28 s.", "Its runs, timed or not, include those on the perfect crystal, and the semilocal search for the defect's structures."]}}